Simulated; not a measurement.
{"formula": "Sr2Ir3ZnGe4", "space_group": "P-4m2", "property": "optical response and colour of a metal", "method": {"name": "r²SCAN", "program": "dft", "known_error": "In our tests on 21 metals, its reflectance near 633 nm missed the measured one by 4 percentage points in the median, but by 19 to 28 in copper, TiN and AuAl₂, and in an earlier test by 38 in VN."}, "notes": ["The spectrum is that of independent particles, without local fields or spin–orbit coupling. The free electrons' damping isn't calculated, but taken as 0.1 eV. The transitions between bands are smeared by 0.1 eV, and their lifetimes, which would smooth peaks and dips, are left out.", "A reflectance is a flat surface's at normal incidence, and the colour is that of its mirror reflection in daylight. They and ε are means over polarisations. The film is free-standing and has that mean ε, and the sunlight is AM1.5G. The sphere is far smaller than the wavelength, and a value for a range is a mean over photon energy.", "The lowest plasmon is taken as the first energy at which ε₁ rises through zero with an ε₂ under 2, or under 5 if that zero is sharp. The strongest peak of energy loss can lie far higher. Over 8 eV ε₁ often grazes zero, so the plasmon can be many eV wide, and another zero could have counted. Its energy hasn't been tested against measurement."], "structure": {"cell": {"a": 4.308, "c": 10.317}, "sites": [["Sr", "2g", 0, 0.5, 0.2538], ["Ir", "1a", 0, 0, 0], ["Ir", "2g", 0, 0.5, 0.6226], ["Zn", "1b", 0.5, 0.5, 0], ["Ge", "1c", 0.5, 0.5, 0.5], ["Ge", "1d", 0, 0, 0.5], ["Ge", "2g", 0, 0.5, 0.8655]], "relaxed_in": "r²SCAN", "starting_structure": "a calculated one from the Alexandria database"}, "values": {"unscreened_plasma_energy_of_free_electrons_eV": 4.13, "least_unscreened_plasma_energy_over_polarisations_eV": 2.53, "polarisation_of_plasmon_and_onset": "across c", "lowest_plasmon_eV": 15.43, "interband_onset_eV": null, "reflectance_percent": {"450 nm": 48, "550 nm": 50, "633 nm": 60, "650 nm": 63}, "permittivity_at_633_nm": {"ε1": -6.9, "ε2": 10}, "interband_ε2": {"0.5 eV": 85, "0.75 eV": 59, "1 eV": 41, "1.25 eV": 27, "1.5 eV": 22, "2 eV": 9.9, "3 eV": 8.1, "5 eV": 6.4}, "plasmonic_quality_−ε1/ε2_at_633_nm": 0.67, "colour_CIELAB": {"L*": 77, "a*": 3, "b*": 4, "C*": 4}, "sunlight_absorbed_by_an_opaque_piece_percent": 37, "daylight_through_a_10_nm_film_percent": 36, "width_of_hyperbolic_range_eV": 0.0, "absorption_of_a_small_sphere_in_water_um2_per_um3": {"400 to 700 nm": 26, "700 to 1350 nm": 4.8}, "mean_interband_ε2_from_800_to_2500_nm": 44}, "ground_state": {"method": "r²SCAN", "program": "dft", "energy_above_hull_meV_per_atom": 106, "magnetic_order": "none"}, "notes_on_the_results": {"notes": ["The free electrons' plasma energy is 4.13 eV (4.7 across c and 2.5 along c). The plasmon is given for light polarised across c, where the crystal conducts best. That polarisation's ε₁ first rises through zero at 3.76 eV, but with an ε₂ of 5.9 that is too damped to count as a plasmon. The lowest zero that is sharp, or has little loss, is the plasmon at 15.43 eV.", "For light polarised across c, the ε₂ of the transitions between bands is already over 1 at 0.3 eV, the lowest energy that is looked at, so no onset is given. A clear window, in which it stays under 1 just above the plasmon, is looked for only where the plasmon lies under 5 eV.", "At 633 nm, by axis, ε is −5.3 + 10i across c and −10 + 11i along c. Depending on the polarisation, it reflects 56% across c and 67% along c, a contrast of 11 points.", "The absorption of a small sphere of it in water has no strong, clear peak between 0.5 and 5 eV. The sphere's plasmon needs ε₁ near −3.5 and a small ε₂.", "From 3.31 eV to 3.75 eV, ε₁ is negative for one polarisation and positive for another, and that is the widest of several such stretches. But to count as hyperbolic it has to be larger in size than ε₂ in both, and no such range is 0.05 eV wide. Within that stretch it comes nearest at 3.47 eV, where ε is −0.54 + 6.5i across c and 0.50 + 6.1i along c."]}, "run_times": {"this_property": ["r²SCAN single point with independent-particle optics (10 atoms, 294 k-points, 147-point k-mesh for the optics, 155 bands, k·p interpolation between the k-points): 71 s on 4 vCPUs (AMD EPYC)."]}}